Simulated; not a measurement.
{"step": "AlH2(acac)* → AlH(acac)* + H*", "abbreviations": {"acac": "acetylacetonate, C5H7O2"}, "face": "Cu(111)", "about": "Part of a network of reactions for the thermal atomic layer deposition of Cu on itself. The slab was cut from the crystal at rev-vdW-DF2's lattice (a = 3.608 Å), and is 6.2 Å thick, with its lowest 50% of atoms held. In rev-vdW-DF2's tests of this slab with Cl, CO and an adatom, a finer k-mesh than the energies' moved an energy of adsorption by up to 0.02 eV (1.4%), a wider cell (where the site was the same) by 0.03 eV (2.2%), and more held layers by 0.04 eV (3.0%), where the percentages are of those energies' mean size.", "method": "Plane-wave PAW DFT in our DFT code. rev-vdW-DF2 made the structures and vibrations, from starts that learned potentials proposed, and r²SCAN+rVV10, optB88-vdW and RPBE are single points on those structures. optB88-vdW is close kin to rev-vdW-DF2, so their agreement shows little, and RPBE has no dispersion, so it binds large fragments too weakly. A star marks what is adsorbed. Each fragment is alone in its cell on a clean face, where a film that grows is crowded and rough. Energies are electronic, with no zero-point energy unless they say so. The slab is Cu64, with its lowest 32 atoms held, in a cell of 0.90 nm² by 25 Å, with a dipole correction. Its k-mesh is 2×2 shifted for structures and 4×4 shifted for energies, which are extrapolated from a Gaussian smearing of 0.2 eV. Each energy had a search for lower electronic states. rev-vdW-DF2's also tested for a magnet, and the other methods have spin only where it found one. Wavenumbers are with the slab held still, so by the reduced mass the stretch of a bond to one of its atoms is too low, by up to about half where that atom is much the lighter. Reactants and products are each at their lowest found, and apart, from runs that aren't among those timed here. Free molecules and solids were relaxed in rev-vdW-DF2 too, in cells and meshes of their own, and each method has one cutoff for them and the slab. Atoms count as bonded within 1.22 times the sum of their covalent radii plus 0.1 Å, and hollows of different stacking aren't told apart.", "search": "The learned potential PET-MAD began 18 scans and 40 guesses with the bonds half made, and refined the lowest, which it also tried at 24 other places. Another learned potential climbed from 32 copies of the lowest tops. DFT tried 3 of the lowest paths, and a lower one may exist. Moves between sites and conformers are taken to be faster than the step. One calculator jumped between all these structures, which is the likely cause of any warning on its trajectory's energy.", "known_errors": ["Against 15 barriers of small molecules on Ru, Rh, Ir and NiAl, derived from measurements (three are those of functionals that match molecular beams, one of them RPBE), the mean absolute error was 0.41 eV (46% of the mean size) in rev-vdW-DF2, 0.50 (55%) in r²SCAN+rVV10, 0.35 (39%) in optB88-vdW and 0.16 (18%) in RPBE. On average rev-vdW-DF2 put the 7 from the gas 0.56 eV (77%) too low, the 5 splittings on the surface 0.29 eV (31%) too low and the 3 recombinations 0.28 eV (22%) too high. In rev-vdW-DF2, 29 differences between them of over 0.2 eV (0.87 on average) were 58% off, and 86% had the right sign. So rev-vdW-DF2 missed our pass mark (0.2 eV and 25%, with differences under 50% off and 85% right in sign). RPBE met it. Trends between faces are barely tested. No measured case had a halogen, a precursor or a large ligand, or was on Mo or a silicide.", "In all 26 whole reactions that were checked against tabulated enthalpies (of metal halides, carbonyls and RuO₄), all four methods put the way from the gaseous precursor to the film too far uphill, by a mean 1.6 to 1.9 eV a molecule (47% to 57% of the mean size). Their spread doesn't show this error, and how it's shared among the steps is unknown.", "A random 162 steps were searched again on PET-MAD alone, about three times as hard and from another seed. In rev-vdW-DF2 its top was over 0.1 eV lower (about 14% of a typical barrier) in 24, and that much higher in 11. Only 10 of the lower ones were converged saddles that lead to the products, and those were at most 0.5 eV lower.", "As a test of the program alone, VASP made r²SCAN+rVV10 single points on the same structures for 1099 steps of smaller fragments without spin. Its barriers differed from our DFT code's by a mean 0.004 eV (0.6% of their mean size), and by at most 0.03."], "outcome": "The top is a saddle that was converged on DFT's forces, with a negative curvature along its mode. DFT relaxations from its two sides gave the structures before and after it. Those could stop at 0.05 eV/Å, so either may be a shelf and no true minimum. The saddle's mode hardly changes the reacting Al–H distance, so it's mainly another motion, such as a turn, a slide or an approach to the slab.", "top_above_the_reactants_eV": {"rev-vdW-DF2": 0.17, "r²SCAN+rVV10": 0.16, "optB88-vdW": 0.23, "RPBE": 0.07, "range": "0.16 eV, 102% of their mean size (0.07 eV without RPBE)"}, "top_above_the_free_molecule_eV": {"rev-vdW-DF2": -1.23, "r²SCAN+rVV10": -1.74, "optB88-vdW": -1.14, "RPBE": -0.18, "range": "1.56 eV, 145% of their mean size (0.60 eV without RPBE)", "signs": "agree"}, "reaction_energy_eV": {"rev-vdW-DF2": -0.27, "r²SCAN+rVV10": -0.28, "optB88-vdW": -0.28, "RPBE": -0.26, "range": "0.02 eV, 7% of their mean size (0.01 eV without RPBE)", "signs": "agree"}, "rates": {"about": "By transition-state theory, at kT/h over the highest in free energy of the top and the two sides, with no tunnelling, diffusion or count of equivalent paths. Where two fragments meet, a constant is per site, and is to be multiplied by both coverages. The adsorbate's atoms vibrate harmonically on a rigid slab, with imaginary modes and those under 50 cm⁻¹ raised to that, which understates the entropy of what is loosely bound.", "°C": [200, 300, 400], "forward": {"rev-vdW-DF2_zero_point_change_to_the_top_eV": -0.08, "rev-vdW-DF2_prefactor_over_the_top_at_300_°C_per_s": "1.6e+13", "log10_rate_constant_per_s": {"rev-vdW-DF2": [12.1, 12.4, 12.6], "r²SCAN+rVV10": [12.2, 12.5, 12.6], "optB88-vdW": [11.5, 11.9, 12.2], "RPBE": [13.0, 13.1, 13.1], "range": [1.5, 1.2, 0.9], "range_without_RPBE": [0.7, 0.6, 0.4]}}, "backward": {"rev-vdW-DF2_zero_point_change_to_the_top_eV": -0.09, "rev-vdW-DF2_prefactor_over_the_top_at_300_°C_per_s": "1.8e+13", "log10_rate_constant_per_s": {"rev-vdW-DF2": [9.5, 10.2, 10.7], "r²SCAN+rVV10": [9.4, 10.1, 10.7], "optB88-vdW": [8.7, 9.6, 10.2], "RPBE": [10.4, 10.9, 11.3], "range": [1.7, 1.3, 1.1], "range_without_RPBE": [0.8, 0.6, 0.5]}}, "from_the_gas": {"about": "Of an ideal gas that is trapped at every collision, and then either leaves or takes this step, on 15 sites a nm².", "collisions_per_site_and_s_at_10_Pa": [7100.0, 6500.0, 6000.0], "log10_chance_per_collision": {"rev-vdW-DF2": [0.0, 0.0, 0.0], "r²SCAN+rVV10": [0.0, 0.0, 0.0], "optB88-vdW": [0.0, 0.0, 0.0], "RPBE": [-2.4, -2.7, -2.9], "range": [2.4, 2.7, 2.9], "range_without_RPBE": [0.0, 0.0, 0.0]}}}, "in_rev-vdW-DF2": {"apart": {"AlH2(acac)*": "Al to 3 Cu; H to 3 Cu; H to 1 Cu", "AlH(acac)*": "Al to 3 Cu; H to 1 Cu", "H*": "H to 3 Cu"}, "along_the_path": {"before": {"eV_against_the_top_on_the_structures_mesh": -0.15, "parting_Al1–H16_Å": 2.0, "bonded": "Al to 3 Cu; H to 3 Cu; H to 1 Cu"}, "top": {"eV_against_the_top_on_the_structures_mesh": 0.0, "parting_Al1–H16_Å": 2.14, "bonded": "Al to 3 Cu; H to 3 Cu; H to 1 Cu"}, "after": {"eV_against_the_top_on_the_structures_mesh": -0.39, "parting_Al1–H16_Å": 3.23, "bonded": "Al to 3 Cu; H to 3 Cu (×2)"}}, "at_the_top": {"bonds_to_the_slab_Å": {"Al1–Cu(s)": [2.31, 2.58, 2.58], "H16–Cu(s)": [1.76, 1.8, 1.8], "H17–Cu(s)": [1.65]}, "own_bonds_Å": {"C2–C6": 1.49, "Al1–O7": 1.82, "C6–O7": 1.3, "C6–C8": 1.4, "C8–C10": 1.4, "C10–C11": 1.49, "Al1–O15": 1.82, "C10–O15": 1.3}, "bader_charge_e": 0.4, "bader_charges_e": {"Al1": 2.11, "C2": 0.01, "C6": 0.71, "O7": -1.3, "C8": -0.04, "C10": 0.7, "C11": 0.02, "O15": -1.31}, "work_function_eV": {"clean": 5.02, "with_it": 3.35}, "d_band_centre_of_the_bonded_atoms_when_clean_eV": -2.44, "largest_move_of_a_slab_atom_Å": 0.12, "wavenumbers_cm-1": "450i 23 28 43 47 85 127 134 144 158 178 225 268 310 369 384 409 527 540 592 617 635 694 776 788 929 932 934 999 1007 1011 1012 1166 1274 1285 1332 1347 1350 1404 1411 1422 1424 1487 1518 2902 2922 2991 2996 3053 3055 3120", "structure_Å": "Al1 0.00 0.00 1.95; C2 3.14 -1.27 4.14; H3 3.72 -1.43 3.21; H4 3.79 -0.79 4.89; H5 2.82 -2.26 4.48; C6 1.96 -0.44 3.79; O7 1.09 -1.01 3.01; C8 1.81 0.88 4.25; H9 2.59 1.31 4.87; C10 0.67 1.66 3.99; C11 0.52 3.04 4.54; H12 1.29 3.28 5.28; H13 0.61 3.75 3.69; H14 -0.48 3.17 4.96; O15 -0.31 1.26 3.23; H16 1.65 1.01 1.03; H17 -1.16 -1.56 1.26; Cu(s) -1.07 -0.54 -0.02; Cu(s) 0.30 1.71 0.05; Cu(s) 1.62 -0.46 -0.01; Cu(s) 2.89 1.76 0.04"}}, "notes": ["Past the top further bonds part, to give Al(acac)* + 2 H*, so the path doesn't end at the equation's products, and any backward rate follows only from detailed balance.", "No barrier was sought between the gas and its adsorbed state."], "run_times": ["a search for a fragment's poses with the learned potential PET-MAD (81 atoms): 1,017 s on 16 vCPUs (Intel Xeon).", "a search for a step's saddles with the learned potential PET-MAD (81 atoms): 2,030 s on 16 vCPUs (AMD EPYC).", "rev-vdW-DF2 search for a saddle and its ends in our DFT code, with the learned potential PET-MAD choosing the steps, 2 runs (81 atoms): 569 to 728 s each on 16 vCPUs (AMD EPYC).", "rev-vdW-DF2 relaxation of a slab in our DFT code (64 atoms): 33 s on 16 vCPUs (AMD EPYC).", "rev-vdW-DF2 single point on a slab in our DFT code, with a search for lower electronic states, 3 runs (64 to 81 atoms): 22 to 1,328 s each on 16 vCPUs (AMD EPYC, Intel Xeon).", "r²SCAN+rVV10 single point on a slab in our DFT code, with a search for lower electronic states, 2 runs (64 to 81 atoms): 202 to 210 s each on 16 vCPUs (AMD EPYC).", "optB88-vdW single point on a slab in our DFT code, with a search for lower electronic states, 2 runs (64 to 81 atoms): 64 to 73 s each on 16 vCPUs (AMD EPYC, Intel Xeon).", "RPBE single point on a slab in our DFT code, with a search for lower electronic states, 2 runs (64 to 81 atoms): 50 to 138 s each on 16 vCPUs (AMD EPYC, Intel Xeon).", "searches for saddles and their ends with a learned potential, and not DFT (81 atoms): 29 s on one shared H100.", "rev-vdW-DF2 force constants of an adsorbate by finite differences in our DFT code, 3 runs (81 atoms): 682 to 771 s each on 16 vCPUs (Intel Xeon)."]}